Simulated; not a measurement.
{"formula": "Ta4AlC3", "space_group": "P6_3/mmc", "property": "relaxed structure and ground state", "method": {"name": "r²SCAN0", "program": "dft", "in_general": "The crystal is relaxed with density functional theory in a plane-wave PAW code, using r²SCAN0, a hybrid of r²SCAN with a quarter of exact exchange, with spin. DFT starts from a learned potential's guess (PET-MAD or PET-OMat) where that lies near the starting structure, and from the starting structure too where the guess goes far. A few collinear magnetic orders are tried wherever a moment survives, and the relaxation keeps the starting symmetry unless such an order lowers it. All this is at 0 K, for perfectly ordered crystals, without zero-point energy, spin–orbit coupling, a Hubbard U or long-range dispersion forces. Here r²SCAN relaxes each crystal first and searches its magnetic orders. r²SCAN0 then relaxes it again on a coarser k-mesh, and its energy is corrected to the usual mesh by the change that r²SCAN shows between the two. In HSE06, where we tested it, that leaves an error of about 2 meV per atom in an insulator, and up to 20 in a metal. Where both functionals give a crystal no moments and a gap of over 0.15 eV, and r²SCAN shows that the coarser mesh displaces its structure, that is corrected in the same way.", "caveats": ["Two forms have this group. This is α, of the Ti₄AlN₃ type, and β is calculated apart."]}, "notes": ["r²SCAN0 began from r²SCAN's result, and ran on a coarser k-mesh. Its energy is corrected to the usual mesh by the change that r²SCAN shows between the two, which in a metal leaves it uncertain by 5 to 20 meV per atom."], "values": {"volume_Å3_per_atom": 12.62, "density_g_per_cm3": 12.94, "formation_energy_eV_per_atom": -0.745, "band_gap_eV": 0.0, "magnetic_order": "none"}, "structure": {"cell": {"a": 3.114, "c": 24.051}, "sites": [["Ta", "4e", 0, 0, 0.1572], ["Ta", "4f", "1/3", "2/3", 0.0554], ["Al", "2c", "1/3", "2/3", 0.25], ["C", "2a", 0, 0, 0], ["C", "4f", "1/3", "2/3", 0.6077]], "relaxed_in": "r²SCAN0", "starting_structure": "a measured one from the Crystallography Open Database", "before_relaxation": {"space_group": "P6_3/mmc", "cell": {"a": 3.112, "c": 24.111}, "sites": [["Ta", "4e", 0, 0, 0.158], ["Ta", "4f", "1/3", "2/3", 0.0548], ["Al", "2c", "1/3", "2/3", 0.25], ["C", "2a", 0, 0, 0], ["C", "4f", "1/3", "2/3", 0.6079]]}}, "measured": ["Measured at an unlisted temperature: a = 3.112 Å and c = 24.111 Å (Etzkorn et al., Inorganic Chemistry, 2007; COD 4307746). The relaxed volume is 0.1% smaller. In the measured cell, the relaxed fractional coordinates put every atom within 0.02 Å of its measured place."], "notes_on_the_results": {"notes": ["Relaxed Ta₄AlC₃: space group P6_3/mmc, 16 atoms in the primitive cell, 12.62 Å³ per atom, 12.94 g/cm³", "Neighbours: Ta1 has 3 C at 2.16 Å, 3 Al at 2.87 Å and 9 Ta (3 at 3.04 and 6 at 3.11 Å). Ta2 has 6 C (3 at 2.19 and 3 at 2.24 Å) and 12 Ta (3 at 3.04, 6 at 3.11 and 3 at 3.21 Å) [TaC₆ octahedron]. Al has 6 Ta at 2.87 Å and 6 Al at 3.11 Å [anticuboctahedron]. C1 has 6 Ta at 2.24 Å. C2 has 6 Ta (3 at 2.16 and 3 at 2.19 Å).", "Formation energy: −0.745 eV per atom, from bcc Ta (space group Im-3m), fcc Al (space group Fm-3m) and graphite (space group P6_3/mmc).", "Magnetism: no moments. No lower state with moments came from a search in r²SCAN, or from a start with high spins in r²SCAN0.", "r²SCAN had relaxed the crystal to 12.78 Å³ per atom.", "Band gap (r²SCAN0): none, so it is a metal."]}, "run_times": {"this_calculation": ["r²SCAN single point, 7 runs (16 atoms): from 3 s (64 k-points) to 54 s (242 k-points, spin-polarised, light settings) on 4 vCPUs, summing to 2.7 min.", "r²SCAN relaxation (16 atoms, 288 k-points, 6 steps): 35 s on 16 vCPUs (AMD EPYC).", "r²SCAN0 single point, 3 runs (16 atoms, 64 k-points): from 2.8 min to 4.2 min (spin-polarised) on 16 vCPUs, summing to 10 min.", "r²SCAN0 relaxation (16 atoms, 64 k-points, 7 steps): 2.6 min on 16 vCPUs (AMD EPYC).", "Together these used 3.8 vCPU-hours."]}}